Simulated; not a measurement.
{"formula": "Rb2PtAs", "space_group": "Cmcm", "property": "magnetic ground state among collinear orders", "method": {"name": "r²SCAN+rVV10", "program": "dft", "known_error": "On metals with no moment on V to Ni or in an f shell in our tests, it told rightly whether a magnet has a net moment or is an antiferromagnet in 4 of 7, gave moments to 7 of 18 that have no magnetic order, and made weak magnets' moments several times too large. Its competing phases and elements may have used any of our builds. Put on one zero, their energies agreed within 0.13 meV per atom in nine of ten, but about one magnetic run in fifty ended in another state."}, "notes": ["The moments are spins alone, and a site's is that within a sphere whose radius is about 0.4 of its atom's shortest bond.", "The values with spin–orbit coupling rest on a further run, with no atom moved and the spins started along c. All the others leave it out.", "r²SCAN+rVV10 can give a metal moments that are too large, or that the real one lacks, and can choose the wrong order."], "caution": "Some of these results are doubtful; see the notes after them.", "structure": {"cell": {"a": 10.279, "b": 7.849, "c": 5.81}, "sites": [["Rb", "8g", 0.1722, 0.3481, 0.25], ["Pt", "4a", 0, 0, 0], ["As", "4c", 0, 0.7524, 0.25]], "relaxed_in": "r²SCAN+rVV10", "starting_structure": "a calculated one, made by putting other elements into a structure from the Materials Project or the Crystallography Open Database and relaxing it with the learned potential PET-OMat"}, "values": {"magnetic_order": "ferromagnetic", "kind_of_order_is_decided_in_this_method": false, "net_moment_μB_per_formula_unit": 0.51, "magnetisation_T": 0.051, "site_moments_μB": {"Pt": 0.15, "As": 0.11}, "spin_polarisation_at_fermi_level_percent": -42, "with_spin_orbit": {"net_spin_moment_μB_per_formula_unit": 0.46}, "without_it_on_the_same_k_points": {"net_spin_moment_μB_per_formula_unit": 0.47}, "list_of_orders": [{"order": "spins opposed in none of the Pt–Pt pairs at 2.90 Å and all at 6.47 Å", "energy_meV_per_magnetic_atom": -0.1}, {"order": "parallel spins", "energy_meV_per_magnetic_atom": 0}, {"order": "spins opposed in none of the Pt–Pt pairs at 2.90 Å and 3/4 at 6.47 Å", "energy_meV_per_magnetic_atom": 0.0}, {"order": "spins opposed in half of the Pt–Pt pairs at 2.90 Å and none at 6.47 Å", "energy_meV_per_magnetic_atom": 15.6}]}, "ground_state": {"method": "r²SCAN+rVV10", "program": "dft", "energy_above_hull_meV_per_atom": 0}, "notes_on_the_results": {"notes": ["By their coarse meshes of k-points, the list's energies can be several meV off.", "The polarisation is averaged over about 0.1 eV, and is negative since it favours the minority spin.", "Learned potentials relaxed some other structures of this formula and put them higher, and DFT didn't calculate them, so one may still be lower.", "The magnetic order is undecided, since the lowest states are too close to rank with confidence. One of them has opposed spins and no net moment, and the values are for another.", "No state is clearly lower than this one, of those found from 11 collinear starts. The list's distances and energies, per Pt, are from rougher runs with fewer k-points, on the structure relaxed from parallel spins. With the two compared states relaxed and with the full k-points, none of them lies lower. Most of the moment lies outside the spheres of the atoms that count as magnetic, so these energies aren't couplings between those atoms' spins. The list leaves out the state without moments, which lies at +35. One rougher run, whose opposed spins are slight within the atomic spheres, ended 0.2 meV per Pt above parallel spins, and isn't counted among the other states."]}}